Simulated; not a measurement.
{"property": "adsorption energy", "adsorbate": "Hf(NMe2)4", "adsorbate_name": "tetrakis(dimethylamido)hafnium", "adsorbate_formula": "C8H24HfN4", "surface": "bare monoclinic WO₃(001)", "series": ["Adsorption of compounds of Hf on bare monoclinic WO₃(001), changing the ligands", "Adsorption of Hf(NMe2)4 on bare oxides, changing the oxide"], "definition": "The energy of the slab with one adsorbate, less those of the relaxed clean slab and the free adsorbate, so that a negative one means binding. It has no zero-point, thermal or spin–orbit term.", "method": "Plane-wave PAW DFT, with a dipole correction and Gaussian smearing of 0.01 eV, extrapolated to none. r²SCAN+rVV10 relaxed the slabs at a cutoff of 570 eV with a shifted 2×2 mesh. rev-vdW-DF2, RPBE-D3 and HSE06-D3 are self-consistent single points on those structures, at 510 eV. D3 is the dftd3 library's, with zero damping for RPBE and Becke–Johnson damping for HSE06. The free adsorbate is in a box, at Γ, relaxed from a conformer that the learned potential OrbMol chose. The DFT code's cutoffs are the middle of a smooth edge, and its single points have its search for lower electronic states. Its runs with the adsorbate are spin-polarised, with a free moment. This state may have a partly filled band, so it and the clean slab also had single points with a shifted 4×4 mesh. Those lower its energy in r²SCAN+rVV10 by 0.21 eV (9% of the first value), and give the values here. The structures were relaxed on the first mesh, from which the levels, moments and other properties come too. The lowest few structures were ranked again on the denser mesh, which gives the other relaxed structures' energies.", "slab": "The slab was cut from the bulk crystal, with 4 layers of octahedra, of which the lowest 2 are held. Half of the outer W keep their upright O. Its back is bare and relaxed. Its cell has 96 O and 32 W, and one adsorbate on one side, which is 0.92 per nm².", "search": "The learned potential PET-MAD with D3 and another learned potential proposed poses from 240 starts and 48 further moves. DFT took a few steps in 10 trials, and went on to relax 2. The search was for the whole molecule, and didn't look for its reactions, whose products may lie much lower. Starts were put in contact, so a barrier may lie between the gas and a structure here.", "known_errors": "Against 25 measured energies of small molecules on bare MgO, TiO₂ and ZnO, r²SCAN+rVV10 passed our check. It missed them by 0.12 eV on average (20% of their mean), always binding too strongly, and changes between like cases by 0.08 eV (23%). The other methods' errors in the energies were 9% in rev-vdW-DF2, 17% in RPBE-D3, 24% in HSE06-D3 and 19% in ωB97M-V. None of those adsorbates had Hf, so this case counts as unchecked. In 76 adsorptions of molecules on silicon and, less often, its oxide and nitride, mostly weak ones, the mean differences from our values corrected to CCSD(T) were 8% (0.05 eV) for r²SCAN+rVV10, 10% for rev-vdW-DF2, 12% for ωB97M-V, 15% for RPBE-D3 and 17% for HSE06-D3. In 70 random cases, two searches that were at least as thorough as this one differed by over 0.05 eV in five (by up to 1.2 eV, or about 50%), and in a sixth only one of them found a minimum with the molecule whole. So a lower structure is missed in a few per cent or more. In 25 cases, 1.3 to 2 times the area moved the energy by 0.02 eV on average (1%), and 0.19 at most. In 27 cases on nine crystalline faces, a slab half as thick again moved it by 0.01 eV on average (1%) and 0.08 at most, but on rutile TiO₂(110) the thickness moved it by up to 0.3 eV (12%).", "notes": ["The crystal's relaxed lattice is up to 2.5% from the measured one (Acta Cryst. B 25, 1420), and the slab's W planes lie 3 to 4% further apart than in that relaxed crystal."], "doubts": ["Some of these results are doubtful; see the notes after them."], "why_null": {"HSE06-D3": "It was run only on the first mesh, which is too coarse for this state."}, "energy_from_the_free_adsorbate_on_the_first_mesh_which_is_too_coarse_eV": {"r²SCAN+rVV10": -2.43, "rev-vdW-DF2": -1.77, "RPBE-D3": -0.97, "HSE06-D3": -1.31}, "in_r²SCAN+rVV10": {"geometry": {"about": "A bond here is a distance within 0.4 Å of the sum of two covalent radii, or 0.3 Å with H.", "binding": "Its Hf is bonded to 2 O of the surface; 2 of its N are each bonded to 1 W of the surface.", "bonds_to_the_surface": {"adsorbate Hf (which had bonds to 4 N) to surface O (which had bonds to 1 W)": {"ang": [2.18, 2.19], "bond_index_ICOBI": [0.44, 0.43]}, "adsorbate N (which had bonds to 2 C and 1 Hf) to surface W (which had bonds to 5 O)": {"ang": [2.41, 2.41], "bond_index_ICOBI": [0.34, 0.34]}}, "height_of_its_lowest_N_over_the_outermost_O_ang": 0.12, "its_most_changed_bonds_free_and_adsorbed_ang": {"Hf–N": [[2.034, 2.275], [2.034, 2.269], [2.034, 2.136], [2.035, 2.129]], "C–N": [[1.445, 1.485], [1.445, 1.484], [1.449, 1.484], [1.449, 1.479]], "C–H": [[1.1, 1.088], [1.101, 1.091], [1.096, 1.086], [1.101, 1.092]]}, "largest_move_in_the_slab_but_for_H_ang": {"O": 0.72}, "shortest_distance_to_its_periodic_images_ang": 2.82}, "parts_of_the_energy_on_the_first_mesh_eV": {"straining_the_slab": 1.84, "straining_the_adsorbate": 3.21, "between_its_periodic_images_without_the_slab": -0.04, "joining_the_two_in_those_shapes": -7.44}, "rVV10's_term_within_the_whole_eV": -1.25, "bader_charges_e": {"net_on_the_adsorbate's_atoms": 0.67, "at_its_closest_bonds_before_and_after": {"adsorbate Hf (which had bonds to 4 N)": [2.4, 2.57], "surface O (which had bonds to 1 W)": [-0.79, -1.05], "adsorbate N (which had bonds to 2 C and 1 Hf)": [-1.27, -1.21], "surface W (which had bonds to 5 O)": [3.13, 3.12]}}, "dipole_of_the_free_adsorbate_debye": 0.01, "shift_of_the_vacuum_level_on_adsorption_eV": -1.84, "moments_muB": {"free_adsorbate": 0.0, "clean_slab": 0.0, "slab_with_the_adsorbate": 0.13, "of_which_on_the_adsorbate_by_hirshfeld": 0.49, "largest_on_an_atom_of_the_slab": {"W": -0.06}}, "other_relaxed_structures": [{"binding": "Its Hf is bonded to 1 O of the surface.", "closest_bonds": ["adsorbate Hf (which had bonds to 4 N) to surface O (which had bonds to 1 W), 2.12 Å"], "energy_from_the_same_zero_eV": -2.19}], "structure": {"about": "In Å, from the slab's nearest atom, with z along the outward normal.", "cell_ang": [[10.416, 0.0, 0.0], [-0.042, 10.416, 0.0], [0.0, 0.0, 40.0]], "adsorbate": ["Hf -1.90 -0.06 1.05", "C -2.83 -2.96 0.90", "N -1.77 -2.17 0.23", "C -0.50 -2.65 0.84", "H -2.71 -4.02 0.66", "H -2.75 -2.88 1.99", "H -3.82 -2.64 0.60", "H -0.37 -2.25 1.86", "H 0.37 -2.37 0.25", "H -0.51 -3.74 0.94", "C -2.80 -1.26 3.85", "N -3.20 -0.50 2.69", "C -4.60 -0.16 2.81", "H -3.45 -2.14 3.99", "H -1.77 -1.60 3.77", "H -2.89 -0.66 4.78", "H -4.94 0.45 1.97", "H -4.79 0.39 3.74", "H -5.22 -1.07 2.85", "C 0.84 0.07 2.72", "N -0.57 0.39 2.65", "C -0.94 1.14 3.83", "H 1.17 -0.53 1.88", "H 1.08 -0.47 3.65", "H 1.45 0.99 2.73", "H -1.98 1.47 3.78", "H -0.83 0.54 4.74", "H -0.29 2.02 3.95", "C -0.94 2.84 0.88", "N -2.02 2.06 0.23", "C -3.27 2.55 0.86", "H -0.97 2.75 1.96", "H 0.04 2.52 0.53", "H -1.07 3.90 0.64", "H -4.15 2.26 0.29", "H -3.38 2.16 1.89", "H -3.26 3.64 0.94"], "nearest_atoms_of_the_slab": ["O 0.00 0.00 0.00", "O -3.85 -0.16 0.06", "O 0.94 4.93 0.24", "W -2.01 2.68 -2.09", "W -1.78 -2.76 -2.11", "O -3.36 -3.73 -1.65", "O -4.95 5.28 0.13", "O -3.45 1.47 -1.96", "O -3.06 4.09 -1.53", "O -0.43 3.68 -1.79", "O -0.70 -4.14 -1.56", "O -0.36 -1.53 -2.14", "O 1.94 -3.74 -1.56", "O -5.98 1.09 -1.45", "O 2.16 -1.14 -1.50", "O -0.79 1.14 -2.22", "O -3.01 -1.19 -2.20", "O 1.84 1.48 -1.54", "W 0.82 5.07 -1.45", "O -5.65 3.66 -1.99", "W -4.37 -0.12 -1.63", "W 0.59 0.06 -1.66", "W -4.59 -5.15 -1.54", "O -5.67 -1.52 -1.68", "O 2.25 3.96 -1.95", "W 3.21 -2.53 -2.16", "O -6.00 -4.03 -2.10", "W -7.03 2.43 -2.17"]}}, "orbital_levels_from_the_vacuum_eV": {"about": "A thin slab's edges differ from a thick crystal's, and may be those of either face. An empty level within 1.2 eV of the vacuum is left out.", "r²SCAN+rVV10": {"clean_slab_over_the_whole_zone": {"highest_filled": -8.24, "lowest_empty": -6.9}, "free_adsorbate": {"highest_filled": -4.74}, "clean_slab_on_the_mesh": {"highest_filled": -8.37, "lowest_empty": -6.31}, "with_the_adsorbate_on_the_mesh": {"highest_filled": -4.49, "lowest_empty": -4.49, "shares_of_those_on_the_adsorbate": [0.97, 0.9]}}, "HSE06": {"clean_slab_over_the_whole_zone": {"highest_filled": -8.99, "lowest_empty": -6.78}, "free_adsorbate": {"highest_filled": -5.38}, "clean_slab_on_the_mesh": {"highest_filled": -9.12, "lowest_empty": -6.17}, "with_the_adsorbate_on_the_mesh": {"highest_filled": -4.79, "lowest_empty": -4.77, "shares_of_those_on_the_adsorbate": [0.89, 0.0]}}}, "notes_on_the_results": {"doubts": ["In HSE06, the DFT code gave the warning gap_may_close for the slab with the adsorbate.", "With the adsorbate the slab has little or no gap in r²SCAN+rVV10, so the energy may depend more than usual on the cell, the mesh and the functional."]}, "runs_below": "They are those on the slab with its adsorbate, and any that ran out of memory. The references' had like inputs, and are left out with their warnings. The first steps were stopped after six on purpose, which the DFT code can call a failure.", "run_times": ["run in the DFT code that needed more memory: 73 s on 8 vCPUs (AMD EPYC).", "relaxations with a learned potential, and not DFT (165 atoms): 52 s on one shared H100.", "search for poses with the learned potential PET-MAD-S 1.6.0 and D3 (165 atoms): 1,592 s on 16 vCPUs (Intel Xeon).", "r²SCAN+rVV10 first steps from several poses in the DFT code, 3 runs (165 atoms): 2,883 to 4,409 s each on 8 vCPUs (Intel Xeon).", "r²SCAN+rVV10 relaxation, 2 runs (165 atoms): 1,404 to 2,545 s each on 8 vCPUs (Intel Xeon).", "r²SCAN+rVV10 single point, 4 runs (165 atoms): 757 to 3,488 s each on 16 vCPUs (AMD EPYC, Intel Xeon).", "r²SCAN+rVV10 relaxation, 2 runs (165 atoms): 1,282 to 2,203 s each on 16 vCPUs (AMD EPYC, Intel Xeon).", "rev-vdW-DF2 and RPBE single points (165 atoms): 3,212 s on 16 vCPUs (Intel Xeon).", "run in the DFT code that needed more memory: 3,626 s on 32 vCPUs (AMD EPYC).", "HSE06 single point (165 atoms): 6,023 s on 60 vCPUs (Intel Xeon).", "run in the DFT code that needed more memory: 2,785 s on 16 vCPUs (Intel Xeon).", "r²SCAN+rVV10 single point, 2 runs (165 atoms): 471 to 969 s each on 60 vCPUs (AMD EPYC, Intel Xeon).", "rev-vdW-DF2 single point (165 atoms): 1,499 s on 60 vCPUs (AMD EPYC).", "RPBE single point (165 atoms): 453 s on 60 vCPUs (AMD EPYC)."]}